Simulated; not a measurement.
{"material": "amorphous Zn₅₈Ge₂₂In₁₄Sn₆ oxide", "nominal_atomic_percent": {"Ge": 9.36, "In": 5.96, "O": 57.45, "Sn": 2.55, "Zn": 24.68}, "how_its_cells_were_made": "The learned potential PET-MAD-S 1.6 cooled 6 melts of about 101 atoms (starting temperature 2900 to 3500 K) at 63 to 77 K/ps, with its pressure corrected to DFT's, to 45% of their starting temperature, and then to 300 K in a few ps. VASP, in r²SCAN+rVV10 without spin, then relaxed each glass's atoms and volume at 0 K. Springs kept the hot anions from pairing. So fast a quench leaves more disorder than a real glass has, and the composition may really crystallise or unmix.", "cell": "Number 4 of 6. One cell's values scatter about the glass's.", "atoms_in_the_cell": {"Ge": 10, "In": 6, "O": 58, "Sn": 2, "Zn": 25}, "structure": {"method": "A learned potential's quench, last relaxed in r²SCAN+rVV10 by our DFT code.", "cubic_cell_side_angstrom": 10.915, "positions_angstrom": {"Ge": [[0.08, 3.48, 0.61], [8.08, 8.3, 0.06], [4.46, 9.47, 6.06], [9.34, 2.35, 2.95], [3.33, 4.43, 7.79], [8.04, 1.41, 7.8], [3.22, 6.4, 10.02], [4.35, 4.22, 4.09], [1.76, 5.17, 5.32], [10.76, 9.84, 0.06]], "In": [[0.24, 0.82, 8.68], [6.66, 10.38, 2.71], [9.46, 10.69, 5.38], [0.37, 8.37, 6.46], [7.81, 0.4, 10.85], [6.13, 4.05, 7.05]], "O": [[1.14, 7.89, 8.26], [3.98, 2.2, 10.7], [4.48, 3.15, 8.25], [9.93, 4.65, 6.65], [9.87, 8.31, 10.57], [2.12, 4.03, 6.6], [3.75, 6.47, 2.0], [4.99, 3.3, 5.42], [1.81, 6.98, 10.89], [7.25, 9.36, 9.79], [2.35, 5.2, 9.0], [7.54, 4.37, 8.56], [9.8, 5.66, 9.17], [1.2, 10.23, 9.95], [4.57, 5.4, 10.51], [8.24, 1.5, 1.93], [7.37, 2.31, 6.39], [1.65, 4.15, 1.02], [7.23, 7.14, 8.44], [3.36, 3.1, 3.18], [9.83, 1.62, 4.51], [9.75, 0.21, 10.26], [7.09, 1.52, 9.22], [0.18, 2.8, 9.92], [9.68, 2.07, 7.71], [0.79, 6.6, 5.36], [3.3, 5.57, 4.55], [0.12, 10.52, 6.81], [4.8, 8.19, 4.89], [2.02, 1.42, 7.82], [4.63, 0.17, 5.41], [1.94, 0.85, 4.36], [5.62, 9.05, 7.33], [7.74, 6.65, 0.54], [4.96, 9.33, 2.08], [8.2, 10.7, 7.15], [2.97, 0.77, 1.86], [6.05, 0.59, 0.91], [0.13, 9.88, 1.76], [2.82, 9.48, 6.71], [8.79, 3.82, 3.75], [5.83, 1.4, 3.37], [8.62, 6.54, 3.59], [6.55, 3.9, 0.6], [4.01, 7.76, 9.21], [0.73, 4.21, 4.27], [10.91, 2.37, 2.08], [5.72, 4.83, 3.17], [2.16, 8.83, 3.38], [9.11, 7.77, 6.63], [3.91, 10.5, 9.59], [0.13, 6.49, 2.41], [10.4, 8.98, 4.59], [8.1, 9.48, 1.36], [7.71, 9.87, 4.43], [9.52, 4.4, 0.81], [4.54, 5.55, 7.18], [7.25, 5.45, 5.99]], "Sn": [[3.92, 8.06, 3.13], [8.56, 5.95, 7.5]], "Zn": [[5.37, 9.4, 9.32], [9.28, 3.15, 5.71], [3.45, 1.43, 9.02], [6.01, 1.52, 5.27], [0.26, 6.91, 9.6], [10.43, 3.91, 8.44], [2.51, 9.19, 8.78], [1.35, 2.52, 3.76], [8.53, 8.12, 4.64], [8.03, 4.79, 10.39], [4.21, 0.13, 0.54], [7.35, 5.18, 4.12], [7.72, 8.89, 7.67], [0.31, 8.29, 3.0], [5.27, 3.49, 10.11], [9.27, 6.14, 1.72], [5.4, 5.45, 1.32], [2.93, 2.69, 1.25], [10.28, 5.65, 4.16], [6.39, 2.39, 1.78], [1.95, 0.34, 6.22], [1.66, 10.61, 2.72], [3.87, 1.04, 3.63], [1.85, 5.99, 1.7], [5.4, 7.07, 7.89]]}}, "density": {"method": "The volume that VASP's r²SCAN+rVV10 gave after the learned potential's quench.", "known_error": "It was 4% from the measured density (root mean square) in 45 oxide glasses and dense films.", "g_per_cm3": 5.38}, "thermal_conductivity": {"method": "Calculated by the harmonic theory of Allen and Feldman, in r²SCAN+rVV10 without spin, by our plane-wave PAW DFT code. That relaxed the cell's atoms again at its volume, to 0.003 eV/Å, and found its force constants by perturbation theory, at 500 eV and Γ. They were interpolated to 4×4×4 wavevectors, with the long-ranged forces of the Born charges. A mode's diffusivity sums its couplings to the others by the heat flux, and we gave that sum's delta function a Gaussian's standard deviation of 0.96 meV, which is four spacings of the lower half of the modes. The modes have Bose–Einstein statistics, and the structure is frozen at every temperature. Anharmonicity, the long free paths of sound waves, any electrons' heat and a film's interfaces are left out.", "known_error": "It usually reads low, and it failed its check on films. For about 55 bulk oxide glasses at room temperature, it gave a median 0.8 of the measured value, and 0.65 to 1.1 for eight in ten. About a quarter of those were measured as diffusivities, which we multiplied by our own heat capacities. For 19 oxide and nitride films the median was 0.8 too, but that range was 0.5 to 1.6, and it predicted the changes between one laboratory's films no better than assuming none. In–Zn and In–Ga–Zn oxides read 0.45 to 0.75, and no oxide of Hf or Zr could be checked. Other temperatures are nearly unchecked, and the cold values can be much lower still, as Si₃N₄'s was at 100 K.", "at_300_k_w_per_m_k": 0.678, "along_x_y_and_z_at_300_k_w_per_m_k": [0.664, 0.656, 0.714], "by_temperature_w_per_m_k": {"100 K": 0.416, "150 K": 0.529, "200 K": 0.599, "250 K": 0.646, "300 K": 0.678, "400 K": 0.717, "500 K": 0.738, "600 K": 0.75}}, "dielectric_response": {"method": "Perturbation theory in r²SCAN+rVV10 by our DFT code, on a shifted 2×2×2 mesh, with the ions' part from the harmonic modes at Γ. One soft mode can dominate that part in a cell.", "known_error": "These weren't themselves checked against measurements. In 356 oxide cells both constants were a median 2% above those of a method in VASP, whose static constant erred by about 25% against measured oxides. That one was 1.6 to 1.8 times too high for five of nine films with much La or Zr, and only 0.4 to 0.6 of the four highest measured constants, those of Nb₂O₅, SrTa₂O₆, LaLuO₃ and a bismuth borate.", "electronic_dielectric_constant": 3.79, "static_dielectric_constant": 11.5, "mean_born_charges_e": {"Ge": 3.27, "In": 3.21, "O": -1.94, "Sn": 3.6, "Zn": 2.13}}, "run_times": ["r²SCAN+rVV10 relaxation, perturbation theory with a field and Allen–Feldman sums in our DFT code (101 atoms): 695 s on 16 vCPUs (AMD EPYC)."]}